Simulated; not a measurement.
{"film": "amorphous In–Zn oxide (In:Zn = 1:5)", "defect": "one added Cl", "series": "Added Cl atoms in amorphous In–Zn oxide (In:Zn = 1:5), from site to site", "method": "Plane-wave PAW DFT in our DFT code, at the one k-point (¼, ¼, ¼) and at the film's own fixed lattice. r²SCAN found the structures, with the middle of a smooth cutoff at 330 eV in the searches and then at 540 eV. HSE06, DD-PBE0 and HISS are single points at those structures, at 510 eV. DD-PBE0 has 1/ε∞ = 0.253 of exact exchange, by the film's calculated ε∞, and HISS is a double range-separated hybrid. An even number of electrons was relaxed without spin, and then tested for a lower magnetic state in r²SCAN, but not in the hybrids. \"HSE06, relaxed\" is no single point, but has each structure converged again in HSE06. At each charge DFT relaxed starting structures about the site. Where a first round of those gave a form of the wanted sort, with an even number of electrons, a learned potential proposed more. The lowest form of that sort was taken, which needn't be the lowest in the cell. Where hops were searched, it then settled, step by step, into any lower minimum that it reaches with its charge kept, either over less than 0.2 eV or, if that minimum is no hop away, by a way no higher than its lowest hop. The film wasn't annealed about it. Only the ion Cl⁻ was searched, between the film's atoms or in the place of an O that it pushes out. The first starts lay within about 3.5 Å of the chosen O, and were followed wherever they relaxed to. A formation energy has the Fermi level at the same method's conduction edge, counts Cl from ½Cl₂ at rest, and has Kumagai and Oba's correction for a charge's images. The edges are from a 2×2×2 mesh through Γ. Electrons that spread over more than a quarter of the atoms are the band's, and give no value. Atoms' charges and spins, lengths and harmonic wavenumbers are r²SCAN's, the last with all but the defect's own atoms held. A free energy adds the ideal gases, those atoms' modes and an O₂'s spin states, less the chosen O's three modes for each O of the film that those atoms include or replace, and no other change in the film's vibrations or edges. To see whether the glass itself had relaxed, each of r²SCAN's forms was undone and relaxed, which can miss a gain. A form one hop away wasn't, and may include one. It's the end of a hop that was recorded, and others may end lower. In, Ga and Zn count as bonded to O, F or N within 2.65, 2.35 and 2.5 Å, and to Cl within 0.35 more. Two anions are bonded within 2.1 Å, or 2.3 with Cl. A metal's count of O leaves out an added O₂. Its bond to O is broken or made if it passes that length by 0.15 Å on both sides. Coordinates are in Å from the middle of the defect's anions, or from the O that has most of a lone hole, as are a form's distances to the chosen site and to other forms. The film's change leaves out any atom that is added or taken out, with its bonds.", "film's_making": "The film is modelled by 6 cubic, periodic and stoichiometric cells of 150 atoms, with no surface and no hydrogen of their own. A learned potential cooled each from a melt, at 30 K/ps from 1,900 to 700 K, at no pressure. Most compositions were cooled more slowly, but those like this one then tend to crystallise. 2 more of this film's cells were dropped for beginning to crystallise. r²SCAN relaxed the cells to zero pressure, though a cube keeps a shear stress of about 1 GPa, and aged them: it put a vacancy (neutral, and +2) or a proton at each O, or a hydride beside each metal atom, relaxed, undid that and relaxed again, and kept any form that was over 0.04 eV lower with no O–O or metal–metal bond. A wider search can still find lower ones. A sputtered or ALD film isn't made so, and its structure may differ.", "known_errors": "At 30 sites of ten such defects in three compositions, r²SCAN's search was repeated with up to twice the starts and other random shakes. Of their 55 forms, 51 kept their energy within 0.05 eV. The other four differed by 0.3 to 0.5 eV (20 to 35% of r²SCAN's mean gap), two each way, so a search can miss a lower form. In cells four times as large, relaxed again in r²SCAN at the lower cutoff and with no new search, 55 formation energies moved by 0.13 eV, and 39 levels by 0.12 (root mean squares; both about 9% of that gap). Those of charged added O, of two holes and of two trapped electrons moved by up to 0.5. At the same structures, 16 r²SCAN levels differed in VASP by 0.04 eV, and 47 formation energies by 0.08 (root mean squares; 3 and 6% of that gap).", "lab_check": "No energy or level of this defect in an amorphous film was compared with a measurement, so those and their trends with composition are unchecked. In crystals, the enthalpies of making ZnCl₂, GaCl₃ and InCl₃ from their metals' oxides and Cl₂, with O₂ given off, were compared with measured ones, at 298 K and with r²SCAN's harmonic modes. HSE06's were 0.06 eV off for each Cl (a root mean square; 25% of these small enthalpies), within our bar of 0.2 eV, r²SCAN's 28%, DD-PBE0's 24% and HISS's 9%. HSE06's changes between metals were off by 12% of the measured changes, within our bar of 50%. None has dispersion, which would lower these open crystals, so errors may cancel there. HSE06's gap of amorphous InGaZnO₄ is 21% under measured ones, and DD-PBE0's and HISS's are 8 to 9% over.", "cell": {"atoms": "In12 Zn60 O78", "side_Å": 12.22, "film's_density_g/cm³": 5.92}, "site": "cell 6, site 120, an O that was chosen at random, apart from its cell's others", "cell's_gap_eV": {"r²SCAN": 0.99, "HSE06": 2.12, "DD-PBE0": 2.84, "HISS": 3.03, "HSE06, relaxed": 2.14}, "calculated_static_permittivity_in_the_correction": 12.1, "charges": [{"charge": "−1", "starting_structures": "54", "it_is": "a chloride ion", "its_anions": [{"atom": "Cl", "its_metals_(and_how_many_O_each_has)": "Zn at 2.45 Å (4 O), Zn at 2.46 Å (4 O), Zn at 2.51 Å (3 O), In at 2.73 Å (4 O)", "Bader_charge_e": -0.69}], "from_the_chosen_site_Å": 3.44, "film's_change": {"furthest_move": "O by 2.13 Å", "move_over_0.5_Å": "11 O, 7 Zn and 1 In", "bonds_broken": "1 In–O and 8 Zn–O", "bonds_made": "1 In–O and 12 Zn–O"}, "atoms_within_3.5_Å_xyz": "Cl 0.00 0.00 0.00; Zn 0.75 -0.76 -2.21; Zn -0.69 2.35 -0.16; Zn 0.54 -0.68 2.36; O 1.12 2.36 0.72; In -1.22 -2.42 0.31; Zn -2.10 0.77 1.88; O 0.41 -2.42 1.61; Zn 2.45 1.55 -0.49; O -0.59 -2.37 -1.69; O -2.64 -1.05 0.88; O -2.58 1.66 -0.76; O 2.06 -2.01 -1.40; O 2.01 0.99 -2.30; Zn -3.19 -0.17 -0.78; Zn 1.93 -2.80 0.47; O -1.07 -0.09 3.29", "its_own_atoms'_wavenumbers_cm⁻¹": [277, 206, 167], "formation_energy_eV": {"r²SCAN": -0.55, "HSE06": -0.51, "DD-PBE0": -0.85, "HISS": -1.29, "HSE06, relaxed": -0.53}, "of_which_the_images'_correction_in_r²SCAN_eV": 0.07, "to_add_for_a_free_energy_eV": {"against": "1 bar of Cl₂"}}], "note_on_the_runs": "A run of rough relaxations has up to four, with the time of all and the steps of the longest.", "run_times": ["rough r²SCAN relaxations of a search, in our DFT code, 17 runs (150 to 151 atoms): 89 to 1,082 s each on 4 vCPUs (AMD EPYC, Intel Xeon).", "relaxations with a learned potential, and not DFT (151 atoms): 8 s on one shared H100.", "r²SCAN relaxation and single point, in our DFT code, 3 runs (150 to 151 atoms): 115 to 344 s each on 8 vCPUs (AMD EPYC, Intel Xeon).", "single points in HSE06, DD-PBE0, HISS, with the search for lower states, in our DFT code (151 atoms): 74 s on one H100.", "HSE06 relaxation and single point, in our DFT code (151 atoms): 29 s on one H100.", "r²SCAN force constants by finite differences, in our DFT code, 2 runs (150 to 151 atoms): 145 to 353 s each on 8 vCPUs (AMD EPYC, Intel Xeon).", "the molecule Cl₂ in each method, with its modes, in our DFT code (2 atoms): 140 s on 8 vCPUs (AMD EPYC).", "rough r²SCAN relaxations of a search, in our DFT code (150 atoms): 28 s on 8 vCPUs (AMD EPYC).", "single points in HSE06, DD-PBE0, HISS, with the search for lower states, in our DFT code (150 atoms): 672 s on 16 vCPUs (Intel Xeon).", "HSE06 relaxation and single point, in our DFT code (150 atoms): 268 s on 16 vCPUs (AMD EPYC).", "single points in r²SCAN, HSE06, DD-PBE0, HISS, with the search for lower states, in our DFT code (150 atoms): 3,629 s on 16 vCPUs (AMD EPYC).", "single points in HSE06, with the search for lower states, in our DFT code (150 atoms): 1,256 s on 16 vCPUs (AMD EPYC)."]}